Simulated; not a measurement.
{"formula": "Sr2MgIrO6", "space_group": "I4/m", "property": "magnetic ground state among collinear orders", "method": {"name": "r²SCAN", "program": "dft", "known_error": "On insulators without a U in our tests, it told rightly whether a magnet has a net moment or is an antiferromagnet in 124 of 135, missed measured ordered moments by 0.4 μB on average, and gave an order to 9 of 22 that really have none. Its competing phases and elements may have used one too. Put on one zero, their energies agreed within 0.13 meV per atom in nine of ten, but about one magnetic run in fifty ended in another state."}, "notes": ["The moments are spins alone, and a site's is that within a sphere whose radius is about 0.4 of its atom's shortest bond. That holds only a third to three quarters of a 4d or 5d ion's spin.", "A label such as O2 counts that element's sites, in the structure's order.", "The values with spin–orbit coupling rest on a further run, with no atom moved and the spins started along c. All the others leave it out.", "The magnetic orders were compared without spin–orbit coupling, which is strong on Ir, and can change which is lowest."], "caution": "Some of these results are doubtful; see the notes after them.", "values": {"magnetic_order": "antiferromagnetic", "net_moment_μB_per_formula_unit": 0.0, "site_moments_μB": {"Ir": [1.11, -1.11], "O2": [0.17, -0.17], "O1": [0.15, -0.15]}, "with_spin_orbit": {"sizes_of_spin_moments_μB": {"Ir": 1.04, "O": 0.15}}, "without_it_on_the_same_k_points": {"sizes_of_spin_moments_μB": {"Ir": 1.11, "O": 0.16}}, "list_of_orders": [{"order": "the ground state's order (spins opposed in 2/3 of the Ir–Ir pairs at 5.56 Å)", "energy_meV_per_magnetic_atom": -78}, {"order": "spins opposed in all of the Ir–Ir pairs at 5.56 Å", "energy_meV_per_magnetic_atom": -66}, {"order": "spins opposed in 1/3 of the Ir–Ir pairs at 5.56 Å", "energy_meV_per_magnetic_atom": -58}, {"order": "parallel spins", "energy_meV_per_magnetic_atom": 0}]}, "structure": {"cell": {"a": 5.554, "c": 7.935}, "sites": [["Sr", "4d", 0, 0.5, 0.25], ["Mg", "2a", 0, 0, 0], ["Ir", "2b", 0, 0, 0.5], ["O", "4e", 0, 0, 0.2575], ["O", "8h", 0.2241, 0.2913, 0]], "relaxed_in": "r²SCAN", "starting_structure": "a calculated one from the Open Quantum Materials Database"}, "ground_state": {"method": "r²SCAN", "program": "dft", "energy_above_hull_meV_per_atom": 0}, "notes_on_the_results": {"notes": ["By their coarse meshes of k-points, the list's energies can be several meV off.", "The crystal's relaxation began in space group R-3 with 10 atoms in the primitive cell, and didn't keep that symmetry, though it ended within 0.03 Å of some that it had lacked.", "The magnetic order is undecided, since the states that were compared may fill their orbitals differently. The values are for the one that ends lowest. Spins are parallel out to 5.55 Å, and opposed in all of the Ir–Ir pairs at 5.58 Å and in none at 7.85 Å. The spins form alternating (001) layers, 4.0 Å apart.", "This is the lowest state found from five collinear starts. The list's distances and energies, per Ir, are from rougher runs with fewer k-points, on the structure relaxed from parallel spins. With the two compared states relaxed and with the full k-points, this state lies 84 meV per Ir below parallel spins. The list leaves out the state without moments, which lies at +402.", "This order drops a symmetry axis through the Ir ions, whose partly filled d level can then take a filling of its orbitals that parallel spins may have missed. So its difference from parallel spins may not be a coupling of the spins, and the order is in doubt.", "Without a U, the gap in r²SCAN of a compound with moments on an open d shell can be several times too narrow."]}}